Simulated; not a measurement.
{"step": "Al(CH3CH(CH2)CH3)2(Me-amd)* → Al(CH3CH(CH2)CH3)(Me-amd)* + CH3CH(CH2)CH3*", "abbreviations": {"CH3CH(CH2)CH3": "isobutyl, C4H9", "Me-amd": "N,N'-dimethylacetamidinate, C4H9N2"}, "face": "Ni₂Al₃(10-11)", "about": "Part of a network of reactions for the thermal atomic layer deposition of Ni2Al3 on itself. The slab was cut from the crystal at rev-vdW-DF2's lattice (a = 4.023, c = 4.895 Å), and is 8.5 Å thick, with its lowest 56% of atoms held and Al outermost. In rev-vdW-DF2 it had the lowest surface energy of 27 endings of 9 low-index faces that aren't polar, each in its smallest cell, at chemical potentials midway between those of the film's equilibria with its two neighbouring solids. In rev-vdW-DF2's tests of this slab with Cl, CO and an adatom, a finer k-mesh than the energies' moved an energy of adsorption by up to 0.01 eV (0.9%), a wider cell (where the site was the same) by 0.01 eV (0.9%), and more held layers by 0.04 eV (2.9%), where the percentages are of those energies' mean size.", "method": "Plane-wave PAW DFT in our DFT code. rev-vdW-DF2 made the structures and vibrations, from starts that learned potentials proposed, and r²SCAN+rVV10, optB88-vdW and RPBE are single points on those structures. optB88-vdW is close kin to rev-vdW-DF2, so their agreement shows little, and RPBE has no dispersion, so it binds large fragments too weakly. A star marks what is adsorbed. Each fragment is alone in its cell on a clean face, where a film that grows is crowded and rough. Energies are electronic, with no zero-point energy unless they say so. The slab is Al96Ni48, with its lowest 80 atoms held, in a cell of 1.93 nm² by 27.5 Å, with a dipole correction. Its k-mesh is 2×2 shifted for structures and 3×3 for energies, which are extrapolated from a Gaussian smearing of 0.2 eV. Each energy had a search for lower electronic states. rev-vdW-DF2's also tested for a magnet, and the other methods have spin only where it found one. Wavenumbers are with the slab held still, so by the reduced mass the stretch of a bond to one of its atoms is too low, by up to about half where that atom is much the lighter. Reactants and products are each at their lowest found, and apart, from runs that aren't among those timed here. Free molecules and solids were relaxed in rev-vdW-DF2 too, in cells and meshes of their own, and each method has one cutoff for them and the slab. Atoms count as bonded within 1.22 times the sum of their covalent radii plus 0.1 Å, and hollows of different stacking aren't told apart.", "search": "The learned potential PET-MAD began 18 scans and 40 guesses with the bonds half made, and refined the lowest, which it also tried at 24 other places. Another learned potential climbed from 32 copies of the lowest tops. DFT tried 2 of the lowest paths, and a lower one may exist. Moves between sites and conformers are taken to be faster than the step. One calculator jumped between all these structures, which is the likely cause of any warning on its trajectory's energy.", "known_errors": ["Against 15 barriers of small molecules on Ru, Rh, Ir and NiAl, derived from measurements (three are those of functionals that match molecular beams, one of them RPBE), the mean absolute error was 0.41 eV (46% of the mean size) in rev-vdW-DF2, 0.50 (55%) in r²SCAN+rVV10, 0.35 (39%) in optB88-vdW and 0.16 (18%) in RPBE. On average rev-vdW-DF2 put the 7 from the gas 0.56 eV (77%) too low, the 5 splittings on the surface 0.29 eV (31%) too low and the 3 recombinations 0.28 eV (22%) too high. In rev-vdW-DF2, 29 differences between them of over 0.2 eV (0.87 on average) were 58% off, and 86% had the right sign. So rev-vdW-DF2 missed our pass mark (0.2 eV and 25%, with differences under 50% off and 85% right in sign). RPBE met it. Trends between faces are barely tested. No measured case had a halogen, a precursor or a large ligand, or was on Mo or a silicide.", "In all 26 whole reactions that were checked against tabulated enthalpies (of metal halides, carbonyls and RuO₄), all four methods put the way from the gaseous precursor to the film too far uphill, by a mean 1.6 to 1.9 eV a molecule (47% to 57% of the mean size). Their spread doesn't show this error, and how it's shared among the steps is unknown.", "A random 162 steps were searched again on PET-MAD alone, about three times as hard and from another seed. In rev-vdW-DF2 its top was over 0.1 eV lower (about 14% of a typical barrier) in 24, and that much higher in 11. Only 10 of the lower ones were converged saddles that lead to the products, and those were at most 0.5 eV lower.", "As a test of the program alone, VASP made r²SCAN+rVV10 single points on the same structures for 1099 steps of smaller fragments without spin. Its barriers differed from our DFT code's by a mean 0.004 eV (0.6% of their mean size), and by at most 0.03."], "outcome": "The top is a saddle that was converged on DFT's forces, with a negative curvature along its mode. DFT relaxations from its two sides gave the structures before and after it. Those could stop at 0.05 eV/Å, so either may be a shelf and no true minimum.", "top_above_the_reactants_eV": {"rev-vdW-DF2": 0.41, "r²SCAN+rVV10": 0.41, "optB88-vdW": 0.52, "RPBE": 0.69, "range": "0.28 eV, 55% of their mean size (0.11 eV without RPBE)"}, "top_above_the_free_molecule_eV": {"rev-vdW-DF2": -1.94, "r²SCAN+rVV10": -2.08, "optB88-vdW": -2.02, "RPBE": 0.39, "range": "2.47 eV, 154% of their mean size (0.14 eV without RPBE)", "signs": "differ, but only by RPBE's"}, "reaction_energy_eV": {"rev-vdW-DF2": -0.99, "r²SCAN+rVV10": -1.02, "optB88-vdW": -0.96, "RPBE": -1.02, "range": "0.06 eV, 6% of their mean size (0.06 eV without RPBE)", "signs": "agree"}, "rates": {"about": "By transition-state theory, at kT/h over the highest in free energy of the top and the two sides, with no tunnelling, diffusion or count of equivalent paths. Where two fragments meet, a constant is per site, and is to be multiplied by both coverages. The adsorbate's atoms vibrate harmonically on a rigid slab, with imaginary modes and those under 50 cm⁻¹ raised to that, which understates the entropy of what is loosely bound.", "°C": [200, 300, 400], "forward": {"rev-vdW-DF2_zero_point_change_to_the_top_eV": -0.03, "rev-vdW-DF2_prefactor_over_the_top_at_300_°C_per_s": "2.5e+12", "log10_rate_constant_per_s": {"rev-vdW-DF2": [8.3, 9.0, 9.6], "r²SCAN+rVV10": [8.3, 9.0, 9.6], "optB88-vdW": [7.1, 8.1, 8.7], "RPBE": [5.3, 6.6, 7.5], "range": [3.0, 2.4, 2.1], "range_without_RPBE": [1.2, 0.9, 0.9]}}, "backward": {"rev-vdW-DF2_zero_point_change_to_the_top_eV": 0.02, "rev-vdW-DF2_prefactor_over_the_top_at_300_°C_per_s": "5.4e+11", "log10_rate_constant_per_s": {"rev-vdW-DF2": [-3.4, -0.8, 1.1], "r²SCAN+rVV10": [-3.7, -1.0, 0.9], "optB88-vdW": [-4.2, -1.4, 0.5], "RPBE": [-6.7, -3.5, -1.2], "range": [3.3, 2.7, 2.3], "range_without_RPBE": [0.8, 0.6, 0.6]}}, "from_the_gas": {"about": "Of an ideal gas that is trapped at every collision, and then either leaves or takes this step, on 15 sites a nm².", "collisions_per_site_and_s_at_10_Pa": [5400.0, 4900.0, 4500.0], "log10_chance_per_collision": {"rev-vdW-DF2": [0.0, 0.0, 0.0], "r²SCAN+rVV10": [0.0, 0.0, 0.0], "optB88-vdW": [0.0, 0.0, 0.0], "RPBE": [-13.9, -13.1, -12.5], "range": [13.9, 13.1, 12.5], "range_without_RPBE": [0.0, 0.0, 0.0]}}}, "in_rev-vdW-DF2": {"apart": {"Al(CH3CH(CH2)CH3)2(Me-amd)*": "N to 1 Al (×2); C to 1 Al", "Al(CH3CH(CH2)CH3)(Me-amd)*": "Al to 3 Al; N to 1 Al (×2); C to 1 Al", "CH3CH(CH2)CH3*": "C to 1 Al"}, "along_the_path": {"before": {"eV_against_the_top_on_the_structures_mesh": -0.09, "parting_Al1–C15_Å": 2.14, "bonded": "Al to 4 Al; C to 1 Al (×2); H to 1 Al; N to 2 Al; N to 1 Al"}, "top": {"eV_against_the_top_on_the_structures_mesh": 0.0, "parting_Al1–C15_Å": 2.57, "bonded": "Al to 4 Al; C to 1 Al (×2); N to 2 Al; N to 1 Al"}, "after": {"eV_against_the_top_on_the_structures_mesh": -0.07, "parting_Al1–C15_Å": 3.26, "bonded": "Al to 4 Al; C to 1 Al (×2); N to 2 Al; N to 1 Al"}}, "at_the_top": {"bonds_to_the_slab_Å": {"Al1–Al(s)": [2.81, 2.87, 2.88, 2.92], "C15–Al(s)": [2.15], "N32–Al(s)": [2.0, 2.08], "C33–Al(s)": [2.17], "N38–Al(s)": [2.05]}, "own_bonds_Å": {"Al1–C2": 2.02, "C2–C5": 1.54, "C5–C7": 1.53, "C5–C11": 1.53, "C15–C18": 1.55, "C18–C20": 1.53, "C18–C24": 1.53, "C28–N32": 1.48, "N32–C33": 1.51, "C33–C34": 1.52, "Al1–N38": 1.99, "C33–N38": 1.54, "N38–C39": 1.47}, "bader_charge_e": -2.57, "bader_charges_e": {"Al1": 1.38, "C2": -0.64, "C5": 0.09, "C7": 0.01, "C11": 0.01, "C15": -0.75, "C18": 0.07, "C20": 0.01, "C24": 0.02, "C28": 0.28, "N32": -1.45, "C33": -0.01, "C34": 0.02, "N38": -1.49, "C39": 0.29}, "work_function_eV": {"clean": 3.88, "with_it": 3.42}, "largest_move_of_a_slab_atom_Å": 0.5, "wavenumbers_cm-1": "49i 45 53 56 76 83 97 99 116 126 145 156 161 179 196 205 227 231 237 253 258 271 280 298 306 319 326 331 354 368 370 380 386 404 441 455 470 474 515 529 567 620 660 725 761 783 801 890 895 926 933 939 943 983 987 999 1007 1016 1025 1051 1055 1068 1091 1096 1131 1133 1146 1155 1159 1161 1176 1183 1273 1284 1292 1317 1338 1343 1349 1358 1361 1368 1383 1387 1402 1419 1420 1423 1426 1429 1434 1437 1438 1443 1449 1450 1454 1456 1460 2777 2835 2867 2883 2896 2897 2898 2905 2916 2919 2933 2946 2947 2957 2960 2966 2968 2971 2977 2988 2988 2991 2994 2995 3016 3035 3044", "structure_Å": "Al1 0.00 0.00 2.19; C2 0.64 0.27 4.08; H3 -0.26 0.48 4.69; H4 0.99 -0.72 4.45; C5 1.72 1.33 4.40; H6 1.88 1.33 5.49; C7 3.06 0.99 3.75; H8 3.82 1.76 3.97; H9 3.45 0.03 4.10; H10 2.96 0.94 2.65; C11 1.26 2.74 4.01; H12 2.02 3.49 4.28; H13 0.32 3.01 4.50; H14 1.11 2.81 2.91; C15 -1.95 1.66 2.42; H16 -1.84 2.73 2.12; H17 -1.14 1.62 3.17; C18 -3.29 1.46 3.17; H19 -3.96 0.81 2.56; C20 -4.02 2.79 3.37; H21 -3.42 3.46 4.02; H22 -4.17 3.32 2.42; H23 -5.00 2.64 3.84; C24 -3.12 0.80 4.54; H25 -2.57 -0.15 4.50; H26 -2.55 1.47 5.21; H27 -4.10 0.61 5.00; C28 2.46 -2.54 2.71; H29 2.68 -3.53 3.14; H30 3.41 -2.13 2.34; H31 2.10 -1.89 3.51; N32 1.51 -2.63 1.57; C33 0.10 -3.06 1.89; C34 0.06 -3.88 3.18; H35 -0.94 -4.31 3.35; H36 0.35 -3.32 4.09; H37 0.75 -4.73 3.08; N38 -0.79 -1.81 1.94; C39 -2.00 -2.02 2.74; H40 -1.79 -2.06 3.82; H41 -2.72 -1.21 2.55; H42 -2.50 -2.97 2.45; Al(s) -1.14 -1.48 -0.05; Al(s) 0.95 1.50 0.01; Al(s) -1.80 1.26 0.32; Al(s) 1.61 -1.15 0.11; Al(s) 2.20 -3.77 0.07; Al(s) -0.62 -4.16 0.16"}}, "notes": ["Whatever has over nine atoms other than H is in a wider cell than the rest. Each energy is taken against its own cell's clean slab.", "No barrier was sought between the gas and its adsorbed state."], "run_times": ["a search for a fragment's poses with the learned potential PET-MAD (186 atoms): 1,607 s on 16 vCPUs (AMD EPYC).", "a search for a step's saddles with the learned potential PET-MAD (186 atoms): 2,444 s on 16 vCPUs (AMD EPYC).", "rev-vdW-DF2 search for a saddle and its ends in our DFT code, with the learned potential PET-MAD choosing the steps (186 atoms): 2,105 s on 16 vCPUs (Intel Xeon).", "rev-vdW-DF2 relaxation of a slab in our DFT code (144 atoms): 128 s on 16 vCPUs (Intel Xeon).", "rev-vdW-DF2 single point on a slab in our DFT code, with a search for lower electronic states, 2 runs (144 atoms): 99 to 707 s each on 16 vCPUs (AMD EPYC, Intel Xeon).", "r²SCAN+rVV10 single point on a slab in our DFT code, with a search for lower electronic states, 2 runs (144 to 186 atoms): 344 to 380 s each on 16 vCPUs (AMD EPYC, Intel Xeon).", "optB88-vdW single point on a slab in our DFT code, with a search for lower electronic states, 2 runs (144 to 186 atoms): 102 to 119 s each on 16 vCPUs (AMD EPYC).", "RPBE single point on a slab in our DFT code, with a search for lower electronic states, 2 runs (144 to 186 atoms): 76 to 237 s each on 16 vCPUs (AMD EPYC, Intel Xeon).", "searches for saddles and their ends with a learned potential, and not DFT (186 atoms): 32 s on one shared H100.", "a run of our DFT code that needed more memory (186 atoms): 322 s on 16 vCPUs (AMD EPYC).", "rev-vdW-DF2 single point on a slab in our DFT code, with a search for lower electronic states (186 atoms): 319 s on 32 vCPUs (AMD EPYC).", "rev-vdW-DF2 force constants of an adsorbate by finite differences in our DFT code, 7 runs (186 atoms): 1,282 to 4,762 s each on 16 vCPUs (AMD EPYC, Intel Xeon)."]}